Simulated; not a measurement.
{"formula": "LaAm3N4", "space_group": "Cmmm", "property": "optical response and colour of a metal", "method": {"name": "r²SCAN", "program": "dft", "known_error": "In our tests on 21 metals, its reflectance near 633 nm missed the measured one by 4 percentage points in the median, but by 19 to 28 in copper, TiN and AuAl₂, and in an earlier test by 38 in VN."}, "notes": ["The spectrum is that of independent particles, without local fields or spin–orbit coupling. The free electrons' damping isn't calculated, but taken as 0.1 eV. The transitions between bands are smeared by 0.1 eV, and their lifetimes, which would smooth peaks and dips, are left out.", "A reflectance is a flat surface's at normal incidence, and the colour is that of its mirror reflection in daylight. They and ε are means over polarisations. The film is free-standing and has that mean ε, and the sunlight is AM1.5G. The sphere is far smaller than the wavelength, and a value for a range is a mean over photon energy.", "These are the figures of the magnetic order that is given, and can change much with that order. The plasma energy and colour can be far off if the moments are false. Correlation, which makes the electrons of a narrow f band heavier, is left out, so the real plasma energies are probably lower. r²SCAN misplaces the f levels of La and Am, so the transitions from or to them are unreliable.", "The lowest plasmon is taken as the first energy at which ε₁ rises through zero with an ε₂ under 2, or under 5 if that zero is sharp. The strongest peak of energy loss can lie far higher. Over 8 eV ε₁ often grazes zero, so the plasmon can be many eV wide, and another zero could have counted. Its energy hasn't been tested against measurement.", "The remaining notes are on the crystal's structure and ground state.", "Nearly all the compounds of Am from which the hull is built are copies of like elements' compounds, so a missing competing phase is likelier than usual.", "A partly filled 5f shell has several states in r²SCAN, and a calculation can end in one that is up to 0.1 eV per atom above the lowest, with another gap and another ranking of the magnetic orders. In our tests, r²SCAN's volumes for metals with moments on americium ran from 4 to 15% too large. In our tests against measurement, r²SCAN bound trivalent americium too weakly, by about 0.8 eV for each Am atom, and tetravalent by 0.4. So it can make americium divalent where it really isn't.", "The ground state's moments on americium are the spins alone, without the orbital moments that spin–orbit coupling brings. In trivalent americium, the usual kind, the orbital moment cancels the spin, so americium may really have no moment.", "DFT can miss strong correlation in the 5f bands of americium, so the real states at the Fermi level may be quite different.", "r²SCAN can give a metal moments that are too large, or that the real one lacks, and can choose the wrong order."], "caution": "The crystal's structure or ground state is in some doubt; see the notes after the results.", "values": {"unscreened_plasma_energy_of_free_electrons_eV": 1.86, "least_unscreened_plasma_energy_over_polarisations_eV": 1.39, "polarisation_of_plasmon_and_onset": "along c", "lowest_plasmon_eV": 12.86, "interband_onset_eV": null, "reflectance_percent": {"450 nm": 31, "550 nm": 29, "633 nm": 28, "650 nm": 28}, "permittivity_at_633_nm": {"ε1": 5.4, "ε2": 6.3}, "interband_ε2": {"0.5 eV": 33, "0.75 eV": 20, "1 eV": 13, "1.25 eV": 8.7, "1.5 eV": 6.1, "2 eV": 6.3, "3 eV": 8.1, "5 eV": 3.4}, "colour_CIELAB": {"L*": 61, "a*": 1, "b*": -3, "C*": 3}, "sunlight_absorbed_by_an_opaque_piece_percent": 64, "daylight_through_a_10_nm_film_percent": 51, "width_of_hyperbolic_range_eV": 0.0, "absorption_of_a_small_sphere_in_water_um2_per_um3": {"400 to 700 nm": 15, "700 to 1350 nm": 12}, "mean_interband_ε2_from_800_to_2500_nm": 15}, "structure": {"cell": {"a": 7.168, "b": 10.149, "c": 3.58}, "sites": [["La", "2a", 0, 0, 0], ["Am", "2b", 0.5, 0, 0], ["Am", "4f", 0.25, 0.25, 0.5], ["N", "4h", 0.2655, 0, 0.5], ["N", "4i", 0, 0.2584, 0]], "relaxed_in": "r²SCAN", "starting_structure": "a guess, made by putting other elements into another crystal's structure, with its cell estimated from like compounds, by learned potentials and a fit to DFT's volumes"}, "ground_state": {"method": "r²SCAN", "program": "dft", "energy_above_hull_meV_per_atom": 25, "magnetic_order": "ferromagnetic"}, "notes_on_the_results": {"notes": ["The free electrons' plasma energy is 1.86 eV (1.8 along a, 1.4 along b and 2.3 along c). The plasmon is given for light polarised along c, where the crystal conducts best. That polarisation's ε₁ first rises through zero at 1.35 eV, but with an ε₂ of 7.6 that is too damped to count as a plasmon. The lowest zero that is sharp, or has little loss, is the plasmon at 12.86 eV.", "Up to 8 eV, the mean ε₂ of the transitions between bands has local peaks of 8.1 at 2.9 eV and 5.9 at 6.4 eV. For light polarised along c, the ε₂ of the transitions between bands is already over 1 at 0.3 eV, the lowest energy that is looked at, so no onset is given. A clear window, in which it stays under 1 just above the plasmon, is looked for only where the plasmon lies under 5 eV.", "Between 0.5 and 5 eV, a small sphere of it in water absorbs with its most prominent peak at 4.24 eV, where its cross-section for each volume is 34 μm² per μm³ and ε is 2.5 + 4.1i for the polarisation that absorbs most. The sphere's plasmon needs ε₁ near −3.5 and a small ε₂.", "From 1.15 eV to 1.35 eV, ε₁ is negative for one polarisation and positive for another. But to count as hyperbolic it has to be larger in size than ε₂ in both, and no such range is 0.05 eV wide. Within that stretch it comes nearest at 1.27 eV, where ε is 0.99 + 8.3i along a, −0.40 + 8.7i along b and −0.93 + 8.7i along c.", "The remaining notes are on the crystal's structure and ground state.", "Spin–orbit coupling takes the ground state's density of states at the Fermi level from 0.58 to 0.97 per eV per atom. So large a change may come from a sharp peak, and is then unreliable."]}, "run_times": {"this_property": ["r²SCAN single point with independent-particle optics (8 atoms, 704 k-points, 88 empty bands, k·p interpolation between the k-points, spin-polarised): 64 min on 16 vCPUs (Intel Xeon)."]}}